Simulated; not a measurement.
{"formula": "ZrFe10Si2", "space_group": "Immm", "property": "magnetic ground state among collinear orders", "method": {"name": "r²SCAN", "program": "dft", "known_error": "On metals of V to Ni other than oxides and halides in our tests, it told rightly whether a magnet has a net moment or is an antiferromagnet in 82 of 96, made strong magnets' net moments 14% too large on average, and gave moments to 13 of 22 that have no magnetic order. Its competing phases and elements may have used any of our builds. Put on one zero, their energies agreed within 0.13 meV per atom in nine of ten, but about one magnetic run in fifty ended in another state."}, "notes": ["The moments are spins alone, and a site's is that within a sphere whose radius is about 0.4 of its atom's shortest bond.", "A label such as Fe1 counts that element's sites, in the structure's order.", "Moments that are too large can reverse the polarisation's sign, as they do in iron.", "r²SCAN puts the magnetic metals Cr, Fe and Co too low in energy beside many of their compounds, so one that has been made can seem unstable, most of all where that element is among its competing phases.", "In our tests r²SCAN made most magnetic metals' net moments too large, a few by over half. A weak moment can be several times too large, and even a large one may not be real."], "caution": "Some of these results are doubtful; see the notes after them.", "values": {"magnetic_order": "ferrimagnetic", "kind_of_order_is_decided_in_this_method": true, "net_moment_μB_per_formula_unit": 23.52, "magnetisation_T": 1.69, "site_moments_μB": {"Zr": -0.57, "Fe1": 2.77, "Fe2": 2.59, "Fe3": 2.82, "Fe4": 2.36, "Si": -0.1}, "spin_polarisation_at_fermi_level_percent": -19, "list_of_orders": [{"order": "parallel spins on Fe1, Fe2, Fe3 and Fe4 with Zr opposed", "energy_meV_per_magnetic_atom": 0}, {"order": "spins opposed in none of the Fe3–Fe3 pairs at 2.35 Å, none of the Fe4–Fe4 pairs at 2.37 Å, none of the Fe2–Fe4 pairs at 2.42 Å, none of the Fe1–Fe4 pairs at 2.54 Å, all of the Fe3–Fe4 pairs at 2.54 Å and none of the Fe4–Fe4 pairs at 4.12 Å", "energy_meV_per_magnetic_atom": 159}, {"order": "spins opposed in none of the Fe3–Fe3 pairs at 2.35 Å, none of the Fe4–Fe4 pairs at 2.37 Å, all of the Fe2–Fe4 pairs at 2.42 Å, none of the Fe1–Fe4 pairs at 2.54 Å, none of the Fe3–Fe4 pairs at 2.54 Å and none of the Fe4–Fe4 pairs at 4.12 Å", "energy_meV_per_magnetic_atom": 183}, {"order": "spins opposed in all of the Fe3–Fe3 pairs at 2.35 Å, none of the Fe4–Fe4 pairs at 2.37 Å, half of the Fe2–Fe4 pairs at 2.42 Å, half of the Fe1–Fe4 pairs at 2.54 Å, half of the Fe3–Fe4 pairs at 2.54 Å and all of the Fe4–Fe4 pairs at 4.12 Å", "energy_meV_per_magnetic_atom": 253}]}, "structure": {"cell": {"a": 4.745, "b": 8.249, "c": 8.304}, "sites": [["Zr", "2a", 0, 0, 0], ["Fe", "4g", 0, 0.3535, 0], ["Fe", "4h", 0, 0.2977, 0.5], ["Fe", "4i", 0, 0, 0.3583], ["Fe", "8k", 0.25, 0.25, 0.25], ["Si", "4j", 0.5, 0, 0.229]], "relaxed_in": "r²SCAN", "starting_structure": "a calculated one, made by putting other elements into a structure from the Materials Project or the Crystallography Open Database and relaxing it with the learned potential PET-OMat"}, "ground_state": {"method": "r²SCAN", "program": "dft", "energy_above_hull_meV_per_atom": 37}, "notes_on_the_results": {"notes": ["By their coarse meshes of k-points, the list's energies can be several meV off.", "The polarisation is averaged over about 0.1 eV, and is negative since it favours the minority spin.", "This is the lowest state found from 30 collinear starts. The list's distances and energies, per Fe, are from rougher runs with fewer k-points, on the structure relaxed from parallel spins. With the two compared states relaxed and with the full k-points, the best other state whose large spins aren't parallel lies 154 meV per Fe higher. The list leaves out further states, from +210 up."]}}